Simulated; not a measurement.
{"step": "Ti(N(CH3)2)2(NH2)(Cp)* → Ti(N(CH3)2)2Cp(NH)* + H*", "abbreviations": {"Cp": "cyclopentadienyl, C5H5"}, "face": "TiN(100)", "about": "Part of a network of reactions for the thermal atomic layer deposition of TiN on itself. The slab was cut from the crystal at rev-vdW-DF2's lattice (a = 4.230 Å), and is 6.4 Å thick, with its lowest 50% of atoms held and N and Ti outermost. In rev-vdW-DF2 it had the lowest surface energy of 6 endings with the film's own formula, of 6 low-index faces that aren't polar, each in its smallest cell. In rev-vdW-DF2's tests of this slab with Cl, CO and an adatom, a finer k-mesh than the energies' moved an energy of adsorption by up to 0.03 eV (1.4%), a wider cell (where the site was the same) by 0.010 eV (0.5%), and more held layers by 0.12 eV (6.2%), where the percentages are of those energies' mean size. Its low work function can bring the program's warning of density in the vacuum, but 7.5 Å more vacuum moved the energies of NH₃, NH₂ and Br by under 0.001 eV (0.1% of their binding). Vibrations are taken on a rigid slab, so by the reduced mass the stretch of a bond to one of its N, other than H's, can be a quarter or more too low.", "method": "Plane-wave PAW DFT in our DFT code. rev-vdW-DF2 made the structures and vibrations, from starts that learned potentials proposed, and r²SCAN+rVV10, optB88-vdW and RPBE are single points on those structures. optB88-vdW is close kin to rev-vdW-DF2, so their agreement shows little, and RPBE has no dispersion, so it binds large fragments too weakly. A star marks what is adsorbed. Each fragment is alone in its cell on a clean face, where a film that grows is crowded and rough. Energies are electronic, with no zero-point energy unless they say so. The slab is Ti60N60, with its lowest 60 atoms held, in a cell of 1.34 nm² by 27.5 Å, with a dipole correction. Its k-mesh is 2×2 shifted for structures and 2×2 shifted for energies, which are extrapolated from a Gaussian smearing of 0.2 eV. Each energy had a search for lower electronic states. rev-vdW-DF2's also tested for a magnet, and the other methods have spin only where it found one. Wavenumbers are with the slab held still, so by the reduced mass the stretch of a bond to one of its atoms is too low, by up to about half where that atom is much the lighter. Reactants and products are each at their lowest found, and apart, from runs that aren't among those timed here. Atoms count as bonded within 1.22 times the sum of their covalent radii plus 0.1 Å, and hollows of different stacking aren't told apart.", "search": "The learned potential PET-MAD began 18 scans and 40 guesses with the bonds half made, and refined the lowest, which it also tried at 24 other places. Another learned potential climbed from 32 copies of the lowest tops. DFT tried 3 of the lowest paths, and a lower one may exist. Moves between sites and conformers are taken to be faster than the step. One calculator jumped between all these structures, which is the likely cause of any warning on its trajectory's energy.", "known_errors": ["Against 15 barriers of small molecules on Ru, Rh, Ir and NiAl, derived from measurements (three are those of functionals that match molecular beams, one of them RPBE), the mean absolute error was 0.41 eV (46% of the mean size) in rev-vdW-DF2, 0.50 (55%) in r²SCAN+rVV10, 0.35 (39%) in optB88-vdW and 0.16 (18%) in RPBE. On average rev-vdW-DF2 put the 7 from the gas 0.56 eV (77%) too low, the 5 splittings on the surface 0.29 eV (31%) too low and the 3 recombinations 0.28 eV (22%) too high. In rev-vdW-DF2, 29 differences between them of over 0.2 eV (0.87 on average) were 58% off, and 86% had the right sign. So rev-vdW-DF2 missed our pass mark (0.2 eV and 25%, with differences under 50% off and 85% right in sign). RPBE met it. Trends between faces are barely tested. No measured case had a halogen, a precursor or a large ligand, or was on Mo or a silicide.", "In all 26 whole reactions that were checked against tabulated enthalpies (of metal halides, carbonyls and RuO₄), all four methods put the way from the gaseous precursor to the film too far uphill, by a mean 1.6 to 1.9 eV a molecule (47% to 57% of the mean size). Their spread doesn't show this error, and how it's shared among the steps is unknown.", "A random 162 steps were searched again on PET-MAD alone, about three times as hard and from another seed. In rev-vdW-DF2 its top was over 0.1 eV lower (about 14% of a typical barrier) in 24, and that much higher in 11. Only 10 of the lower ones were converged saddles that lead to the products, and those were at most 0.5 eV lower.", "As a test of the program alone, VASP made r²SCAN+rVV10 single points on the same structures for 1099 steps of smaller fragments without spin. Its barriers differed from our DFT code's by a mean 0.004 eV (0.6% of their mean size), and by at most 0.03."], "outcome": "The top is a saddle that was converged on DFT's forces, with a negative curvature along its mode. DFT relaxations from its two sides gave the structures before and after it. Those could stop at 0.05 eV/Å, so either may be a shelf and no true minimum.", "top_above_the_reactants_eV": {"rev-vdW-DF2": 1.13, "r²SCAN+rVV10": 1.18, "optB88-vdW": 1.2, "RPBE": 1.2, "range": "0.07 eV, 6% of their mean size (0.07 eV without RPBE)"}, "reaction_energy_eV": {"rev-vdW-DF2": 0.43, "r²SCAN+rVV10": 0.27, "optB88-vdW": 0.33, "RPBE": 0.38, "range": "0.16 eV, 45% of their mean size (0.16 eV without RPBE)", "signs": "agree"}, "rates": {"about": "By transition-state theory, at kT/h over the highest in free energy of the top and the two sides, with no tunnelling, diffusion or count of equivalent paths. Where two fragments meet, a constant is per site, and is to be multiplied by both coverages. The adsorbate's atoms vibrate harmonically on a rigid slab, with imaginary modes and those under 50 cm⁻¹ raised to that, which understates the entropy of what is loosely bound.", "°C": [200, 300, 400], "forward": {"rev-vdW-DF2_zero_point_change_to_the_top_eV": -0.16, "rev-vdW-DF2_prefactor_over_the_top_at_300_°C_per_s": "5.9e+12", "log10_rate_constant_per_s": {"rev-vdW-DF2": [2.4, 4.3, 5.6], "r²SCAN+rVV10": [1.9, 3.8, 5.2], "optB88-vdW": [1.7, 3.7, 5.0], "RPBE": [1.7, 3.6, 5.0], "range": [0.7, 0.7, 0.6], "range_without_RPBE": [0.7, 0.6, 0.6]}}, "backward": {"rev-vdW-DF2_zero_point_change_to_the_top_eV": 0.03, "rev-vdW-DF2_prefactor_over_the_top_at_300_°C_per_s": "5.4e+12", "log10_rate_constant_per_s": {"rev-vdW-DF2": [5.0, 6.3, 7.3], "r²SCAN+rVV10": [2.8, 4.5, 5.7], "optB88-vdW": [3.2, 4.9, 6.0], "RPBE": [3.7, 5.3, 6.4], "range": [2.2, 1.8, 1.6], "range_without_RPBE": [2.2, 1.8, 1.6]}}}, "in_rev-vdW-DF2": {"apart": {"Ti(N(CH3)2)2(NH2)(Cp)*": "Ti to 1 N and 4 Ti; N to 1 Ti (×3)", "Ti(N(CH3)2)2Cp(NH)*": "Ti to 1 N and 4 Ti; N to 1 Ti (×3)", "H*": "H to 1 Ti"}, "along_the_path": {"before": {"eV_against_the_top_on_the_structures_mesh": -1.13, "parting_N30–H31_Å": 1.02, "bonded": "Ti to 1 N and 4 Ti; N to 1 Ti (×3)"}, "top": {"eV_against_the_top_on_the_structures_mesh": 0.0, "parting_N30–H31_Å": 1.39, "bonded": "Ti to 1 N and 4 Ti; N to 1 Ti (×3); H to 1 N and 1 Ti"}, "after": {"eV_against_the_top_on_the_structures_mesh": -0.32, "parting_N30–H31_Å": 2.08, "bonded": "Ti to 1 N and 4 Ti; N to 1 Ti (×3); H to 1 N"}}, "at_the_top": {"bonds_to_the_slab_Å": {"Ti1–N(s)": [1.97], "Ti1–Ti(s)": [2.91, 3.0, 3.07, 3.07], "N6–Ti(s)": [2.2], "N15–Ti(s)": [2.23], "N30–Ti(s)": [2.1], "H31–N(s)": [1.29], "H31–Ti(s)": [2.02]}, "own_bonds_Å": {"Ti1–N6": 2.28, "C2–N6": 1.47, "N6–C7": 1.47, "Ti1–N15": 2.18, "C11–N15": 1.46, "N15–C16": 1.47, "Ti1–C20": 2.63, "C20–C22": 1.43, "C22–C24": 1.4, "C24–C26": 1.41, "Ti1–C28": 2.4, "C20–C28": 1.45, "C26–C28": 1.41, "Ti1–N30": 1.92}, "bader_charge_e": -0.62, "bader_charges_e": {"Ti1": 1.8, "C2": 0.3, "N6": -1.15, "C7": 0.31, "C11": 0.3, "N15": -1.14, "C16": 0.31, "C20": -0.29, "C22": -0.08, "C24": -0.05, "C26": -0.04, "C28": -0.23, "N30": -1.31}, "work_function_eV": {"clean": 3.18, "with_it": 3.46}, "d_band_centre_of_the_bonded_atoms_when_clean_eV": 0.79, "largest_move_of_a_slab_atom_Å": 0.19, "wavenumbers_cm-1": "1456i 59 81 101 113 128 133 146 151 168 174 187 213 230 238 254 265 274 289 296 307 314 340 367 378 427 433 456 505 524 542 578 594 618 649 668 693 722 786 818 830 869 901 916 976 998 1011 1015 1047 1051 1055 1064 1082 1090 1100 1109 1114 1130 1186 1190 1222 1305 1344 1361 1372 1390 1397 1409 1414 1419 1427 1430 1436 1440 1443 1451 1458 1508 2719 2788 2821 2860 2870 2891 2893 2922 3019 3039 3056 3057 3068 3086 3092 3106 3123 3387", "structure_Å": "Ti1 0.00 0.00 2.04; C2 -2.43 -2.22 2.82; H3 -2.74 -3.26 2.63; H4 -2.43 -2.07 3.92; H5 -3.19 -1.55 2.40; N6 -1.10 -1.98 2.23; C7 -0.24 -3.01 2.84; H8 0.78 -2.95 2.46; H9 -0.64 -4.03 2.63; H10 -0.22 -2.91 3.94; C11 0.33 3.15 2.63; H12 -0.72 3.16 2.32; H13 0.85 4.05 2.22; H14 0.36 3.27 3.72; N15 1.01 1.93 2.20; C16 2.33 2.01 2.85; H17 2.84 2.96 2.56; H18 2.23 2.04 3.95; H19 2.99 1.17 2.60; C20 -2.35 0.99 2.69; H21 -2.91 0.26 2.10; C22 -2.88 2.29 2.99; H23 -3.61 2.82 2.38; C24 -2.36 2.72 4.21; H25 -2.55 3.68 4.68; C26 -1.51 1.71 4.72; H27 -0.96 1.75 5.65; C28 -1.50 0.63 3.81; H29 -1.22 -0.38 4.11; N30 1.76 -0.78 1.98; H31 2.46 0.08 1.15; H32 2.36 -1.19 2.71; Ti(s) -2.00 1.02 -0.05; Ti(s) 0.97 1.80 -0.02; Ti(s) -1.23 -1.96 0.03; Ti(s) 1.69 -1.36 -0.03; N(s) -0.12 -0.09 0.08; N(s) 2.82 0.63 0.05"}}, "notes": ["Whatever has over nine atoms other than H is in a wider cell than the rest. Each energy is taken against its own cell's clean slab."], "run_times": ["a search for a fragment's poses with the learned potential PET-MAD (152 atoms): 1,350 s on 16 vCPUs (Intel Xeon).", "a search for a step's saddles with the learned potential PET-MAD (152 atoms): 1,210 s on 16 vCPUs (AMD EPYC).", "rev-vdW-DF2 search for a saddle and its ends in our DFT code, with the learned potential PET-MAD choosing the steps, 2 runs (152 atoms): 1,349 to 1,547 s each on 16 vCPUs (AMD EPYC).", "rev-vdW-DF2 relaxation of a slab in our DFT code (120 atoms): 53 s on 16 vCPUs (AMD EPYC).", "rev-vdW-DF2 single point on a slab in our DFT code, with a search for lower electronic states, 3 runs (120 to 152 atoms): 42 to 853 s each on 16 vCPUs (AMD EPYC, Intel Xeon).", "r²SCAN+rVV10 single point on a slab in our DFT code, with a search for lower electronic states, 2 runs (120 to 152 atoms): 337 to 413 s each on 16 vCPUs (AMD EPYC, Intel Xeon).", "optB88-vdW single point on a slab in our DFT code, with a search for lower electronic states, 2 runs (120 to 152 atoms): 58 to 176 s each on 16 vCPUs (AMD EPYC, Intel Xeon).", "RPBE single point on a slab in our DFT code, with a search for lower electronic states, 2 runs (120 to 152 atoms): 42 to 57 s each on 16 vCPUs (AMD EPYC).", "searches for saddles and their ends with a learned potential, and not DFT (152 atoms): 25 s on one shared H100.", "rev-vdW-DF2 force constants of an adsorbate by finite differences in our DFT code, 6 runs (152 atoms): 836 to 3,148 s each on 16 vCPUs (AMD EPYC, Intel Xeon)."]}